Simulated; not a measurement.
{"property": "hyperfine couplings of a paramagnetic defect, as ESR and ENDOR would see them", "host": "monoclinic ZrO₂", "formula": "ZrO2", "defect": "La on a site of Zr next to a vacancy of O", "symbol": "La_Zr–v_O", "charge": 2, "spin_S": "1/2", "lies_on": "site 2 of O's 2 kinds (3 Zr at a mean 2.09 Å in the crystal)", "method": "Every coupling is calculated by DFT, and not measured, in the plane-wave PAW program VASP 6.6.1 (a patched build), with the tensors as in Szász, Hornos, Marsman and Gali (Phys. Rev. B 88, 075202). Each is under its method's name: the screened hybrid HSE06; DD-PBE0, an unscreened hybrid with a share of 1/ε∞ = 0.206 of exact exchange (with ε∞ from r²SCAN in our DFT code); the meta-GGA r²SCAN; or the GGA PBEsol. With less exact exchange a trapped carrier tends to spread further. The cell has 144 sites, on r²SCAN's lattice from our DFT code, with the Γ point alone, a cutoff of 400 eV and the PAW files La_GW, O and Zr_sv_GW. The starting structure and the spin came from an earlier search over sites, shapes and spins, in r²SCAN and HSE06 in our DFT code. HSE06 relaxed it at that spin, aiming at forces under 0.05 eV/Å. Each method was then made self-consistent at that one structure and spin, from HSE06's orbitals. The contact term includes VASP's perturbative term for the core's polarisation at O, which VASP finds with a GGA's potential in every method. It leaves out the frozen core's polarisation at La and Zr. No quadrupole coupling is given for La, as the field gradient there depends too much on the PAW file or on spin–orbit coupling. The calculation is scalar-relativistic, with no spin–orbit coupling, and so has no g shift and no orbital term. It has no vibrations either. Nuclear spins, moments and abundances are from EasySpin's table, after Stone (IAEA INDC(NDS)-0658 and 0650).", "lab_check": "For nuclei other than transition-metal guests' own, the method passed its check against 73 measured couplings of 45 centres: HSE06's median error in a coupling's size was 7%, with 65 within 30%. DD-PBE0's was 7%, r²SCAN's 10% and PBEsol's 19%. HSE06's median error in 16 measured quadrupole couplings' sizes was 8%, and 58 of 71 centres had the point group of their source's model. Signs weren't checked, and many of the measured values were read from abstracts or from others' tables. Another 8 measured centres have no finished calculation.", "known_error": "In tests in HSE06 on a few centres, the largest coupling of the atom with the most spin changed by up to 7% in a cell twice as large (5 centres, in SiC, AlN, Si₃N₄ and HfO₂), by up to 3% with a higher cutoff and finer grids (9 centres), and by under 1% when relaxed further (10). In the first two of those tests, weaker couplings changed by up to 11% and 6%. All of those were at the Γ point. For five more centres in smaller cells of InGaZnO₄, In₂O₃ and ZnO, three of them at a mean-value point, the higher cutoff and finer grids changed none by over 4%. In narrower gaps the spin reaches further, and the errors are larger: for Se⁺ in Si, in PBEsol, 512 sites on a mesh changed the nearest Si's coupling by about 20%, and a weaker one by over a factor of two. Each PAW file was tested on a few small radicals or free ions, against all-electron X2C in PySCF in the same functional, with the coupling's operator by our own code. Each isotope below has VASP's error in a for the worst test with s-like spin, and for the worst with pure p or d spin, whose a comes from polarisation alone, where there was such a test. Those errors are percentages of the all-electron HSE06 value, and a positive one lies on the side away from zero. With p or d spin, much of r²SCAN's and PBEsol's difference from HSE06 in a is this error in the core's treatment, so b and the atoms' spins compare the functionals more fairly. The field gradients weren't tested in that way. Quadrupole couplings of B, Zn, Ga, Ge and In may be somewhat off. Searching 61 defects again, with three times the random moves, found a lower state at 7 of their 183 stable charges (4%).", "definitions": "Couplings are for H = S·A·I, with the state's whole spin S, and include the sign of the isotope's magnetic moment. The isotropic part a is the contact term. The axial part b is half of the dipolar principal value of largest size, so an axial tensor has a + 2b along its axis and a − b across it. At g = 2, 28.0 MHz splits a line by 1 mT. Vzz is the electric field gradient's principal value of largest size, and η is |Vxx − Vyy|/|Vzz|. In the methods other than HSE06, b and Vzz are from the principal values whose axes lie nearest to HSE06's. An atom's spin is the net spin, in electrons, of all the space that is nearer to it than to any other atom, so a vacancy's is shared among its neighbours. The parts by angular momentum are those within its PAW sphere, which misses much of a diffuse orbital and can take in some of a neighbour's. Places are in Å from the defect's middle. They and the axes are in the Cartesian frame of the primitive cell below. A small v is a vacancy.", "notes": ["A small a of Zr is rough, and wasn't used in finding the point group. The couplings were calculated with VASP's fine grid doubled. "], "structure_in_HSE06": {"in_words": "One La lies on a 7-fold site of Zr, with 7 O at 2.24 to 3.00 Å. A 3-fold site of O is empty, 1.85 Å from the La.", "atoms_as_element_x_y_z_spin": ["La 0.79 -0.46 0.18 0.00", "O -2.80 0.90 -0.97 0.00", "O -0.32 -2.28 0.86 0.00", "O 1.78 0.99 1.63 0.00", "Zr -2.10 2.16 0.64 0.00", "O -1.03 1.01 2.07 0.00", "O 0.08 -1.14 -2.01 0.19", "O -0.31 1.22 -2.42 0.77", "Zr -1.73 -0.38 -2.25 -0.02", "O 2.49 -1.78 -0.96 0.00", "O 2.09 -1.71 1.82 0.00", "O 2.18 1.06 -1.13 0.00", "O -0.23 2.98 0.75 0.00", "O -2.60 -1.77 -0.89 0.00"]}, "spin_on_all_atoms_by_element": {"HSE06": {"La": 0.0, "O": 1.04, "Zr": -0.04}, "DD-PBE0": {"La": 0.0, "O": 1.04, "Zr": -0.04}, "r²SCAN": {"La": 0.0, "O": 1.05, "Zr": -0.04}, "PBEsol": {"La": 0.0, "O": 1.04, "Zr": -0.04}}, "isotopes": {"¹³⁹La": {"I": "7/2", "γ/2π_MHz/T": 6.061, "Q_barn": 0.2, "natural_abundance_percent": 99.91, "tests_on_radicals": {"with pure d spin": "none", "with s-like spin": {"all_electron_a_in_HSE06_MHz": 2920, "VASP's_error_percent": {"HSE06": -8, "r²SCAN": -11, "PBEsol": -17}}, "VASP's_error_in_b_in_HSE06_percent": -2}}, "¹⁷O": {"I": "5/2", "γ/2π_MHz/T": -5.774, "Q_barn": -0.0256, "natural_abundance_percent": 0.038, "tests_on_radicals": {"with s-like spin": {"all_electron_a_in_HSE06_MHz": -275, "VASP's_error_percent": {"HSE06": 3, "r²SCAN": 15, "PBEsol": 6}}, "with pure p spin": {"all_electron_a_in_HSE06_MHz": -58.8, "VASP's_error_percent": {"HSE06": 5, "r²SCAN": 69, "PBEsol": 19}}, "VASP's_error_in_b_in_HSE06_percent": 2}}, "⁹¹Zr": {"I": "5/2", "γ/2π_MHz/T": -3.975, "Q_barn": -0.176, "natural_abundance_percent": 11.22, "tests_on_radicals": {"with pure d spin": {"all_electron_a_in_HSE06_MHz": 241, "VASP's_error_percent": {"HSE06": 16, "r²SCAN": 58}}, "with s-like spin": {"all_electron_a_in_HSE06_MHz": -255, "VASP's_error_percent": {"HSE06": -12, "r²SCAN": -9, "PBEsol": -10}}, "VASP's_error_in_b_in_HSE06_percent": 0}}}, "about_the_shells": "No symmetry was imposed on the runs. The approximate point group has those of the crystal's operations that keep the nearby atoms within 0.07 Å (0.2 Å in a flexible network, if its bonds match), and the main spins and their couplings within 15%, in HSE06 or on a mesh if one was run. Spins and tensors are averaged over it, since the supercell and its k-point often have less symmetry than the defect. Where they split like nuclei by more than that, the group found is too low. A shell is the nuclei of one element that lie about as far from the defect's middle and whose principal values match within about 5% of the largest, by symmetry or by chance. Its values are their mean, and its place, neighbours and axis are those of one of them. Only the defect's own atoms, those with the most spin and the most strongly coupled are given, and none that lies nearly as close to the defect's image in the next cell. The values are for one frozen structure, whose spin can be gathered on fewer atoms than ESR finds. A real centre that hops or tunnels between like distortions shows their average, and one on another of the host's sites may differ.", "approximate_point_group": "C1", "shells": [{"nucleus": "¹³⁹La", "count": 1, "role": "the defect's own", "place_Å": "0.79 -0.46 0.18", "from_the_nearest_atom_with_the_most_spin_Å": 3.29, "neighbours": "7 O at 2.24 to 3.00 Å", "spin_on_each_atom": {"HSE06": -0.003, "DD-PBE0": -0.003, "r²SCAN": -0.004, "PBEsol": -0.003}, "spin_in_its_sphere_in_HSE06": {"d": -0.001, "f": -0.001}, "isotropic_a_MHz": {"HSE06": -6.83, "DD-PBE0": -6.75, "r²SCAN": -7.53, "PBEsol": -6.64}, "axial_b_MHz": {"HSE06": 0.64, "DD-PBE0": 0.7, "r²SCAN": 1.0, "PBEsol": 1.62}, "principal_values_in_HSE06_MHz": [-7.99, -6.94, -5.56]}, {"nucleus": "¹⁷O", "count": 1, "role": "the one with the most spin in HSE06", "place_Å": "-0.31 1.22 -2.42", "neighbours": "3 Zr at 2.15 to 2.62 Å and 1 O at 2.43 Å", "spin_on_each_atom": {"HSE06": 0.768, "DD-PBE0": 0.742, "r²SCAN": 0.683, "PBEsol": 0.544}, "spin_in_its_sphere_in_HSE06": {"s": 0.012, "p": 0.629}, "isotropic_a_MHz": {"HSE06": -48.7, "DD-PBE0": -44.1, "r²SCAN": -86.3, "PBEsol": -24.1}, "core's_part_of_a_in_HSE06_MHz": 100, "axial_b_MHz": {"HSE06": -116, "DD-PBE0": -112, "r²SCAN": -104, "PBEsol": -80.6}, "principal_values_in_HSE06_MHz": [-281, 68.6, 65.8], "axis_of_b_in_HSE06": "-0.55 0.83 0.08", "quadrupole_coupling_eQVzz/h_MHz": {"HSE06": -12.4, "DD-PBE0": -11.9, "r²SCAN": -10.6, "PBEsol": -7.42}, "η_in_HSE06": 0.11}, {"nucleus": "¹⁷O", "count": 1, "place_Å": "0.08 -1.14 -2.01", "from_the_nearest_atom_with_the_most_spin_Å": 2.43, "neighbours": "2 Zr at 1.98 to 2.19 Å and 1 La at 2.40 Å", "spin_on_each_atom": {"HSE06": 0.19, "DD-PBE0": 0.204, "r²SCAN": 0.215, "PBEsol": 0.225}, "spin_in_its_sphere_in_HSE06": {"s": 0.005, "p": 0.167}, "isotropic_a_MHz": {"HSE06": -32.8, "DD-PBE0": -31.2, "r²SCAN": -41.4, "PBEsol": -21.6}, "core's_part_of_a_in_HSE06_MHz": 27.0, "axial_b_MHz": {"HSE06": -31.4, "DD-PBE0": -33.3, "r²SCAN": -34.6, "PBEsol": -34.1}, "principal_values_in_HSE06_MHz": [-95.6, -1.59, -1.08], "axis_of_b_in_HSE06": "0.20 0.93 -0.31", "quadrupole_coupling_eQVzz/h_MHz": {"HSE06": -3.26, "DD-PBE0": -3.47, "r²SCAN": -3.57, "PBEsol": -3.52}, "η_in_HSE06": 0.74}, {"nucleus": "¹⁷O", "count": 1, "place_Å": "0.18 3.88 -1.80", "from_the_nearest_atom_with_the_most_spin_Å": 2.77, "neighbours": "3 Zr at 2.04 to 2.16 Å", "spin_on_each_atom": {"HSE06": 0.038, "DD-PBE0": 0.041, "r²SCAN": 0.053, "PBEsol": 0.067}, "spin_in_its_sphere_in_HSE06": {"s": 0.001, "p": 0.034}, "isotropic_a_MHz": {"HSE06": -6.65, "DD-PBE0": -6.34, "r²SCAN": -9.38, "PBEsol": -4.74}, "core's_part_of_a_in_HSE06_MHz": 5.57, "axial_b_MHz": {"HSE06": -6.71, "DD-PBE0": -7.2, "r²SCAN": -8.9, "PBEsol": -10.4}, "principal_values_in_HSE06_MHz": [-20.1, 0.18, -0.06], "axis_of_b_in_HSE06": "0.44 0.90 -0.01", "quadrupole_coupling_eQVzz/h_MHz": {"HSE06": -0.9, "DD-PBE0": -0.92, "r²SCAN": -1.02, "PBEsol": -1.09}, "η_in_HSE06": 0.7}, {"nucleus": "⁹¹Zr", "count": 1, "place_Å": "-1.73 -0.38 -2.25", "from_the_nearest_atom_with_the_most_spin_Å": 2.15, "neighbours": "6 O at 1.98 to 2.15 Å", "spin_on_each_atom": {"HSE06": -0.024, "DD-PBE0": -0.023, "r²SCAN": -0.022, "PBEsol": -0.017}, "spin_in_its_sphere_in_HSE06": {"s": -0.003, "p": -0.001, "d": -0.018}, "isotropic_a_MHz": {"HSE06": 12.6, "DD-PBE0": 11.3, "r²SCAN": 11.9, "PBEsol": 8.85}, "axial_b_MHz": {"HSE06": 0.34, "DD-PBE0": 0.3, "r²SCAN": 0.22, "PBEsol": 0.0}, "principal_values_in_HSE06_MHz": [13.3, 12.6, 12.0], "quadrupole_coupling_eQVzz/h_MHz": {"HSE06": 54.1, "DD-PBE0": 53.7, "r²SCAN": 53.1, "PBEsol": 51.1}, "η_in_HSE06": 0.32}, {"nucleus": "⁹¹Zr", "count": 1, "place_Å": "1.50 2.49 -2.50", "from_the_nearest_atom_with_the_most_spin_Å": 2.21, "neighbours": "7 O at 2.04 to 2.25 Å", "spin_on_each_atom": {"HSE06": -0.012, "DD-PBE0": -0.012, "r²SCAN": -0.013, "PBEsol": -0.011}, "spin_in_its_sphere_in_HSE06": {"s": -0.002, "p": -0.001, "d": -0.009}, "isotropic_a_MHz": {"HSE06": 8.83, "DD-PBE0": 8.43, "r²SCAN": 8.39, "PBEsol": 6.36}, "axial_b_MHz": {"HSE06": 0.56, "DD-PBE0": 0.52, "r²SCAN": 0.55, "PBEsol": 0.38}, "principal_values_in_HSE06_MHz": [9.95, 8.52, 8.01], "axis_of_b_in_HSE06": "0.78 0.58 -0.23", "quadrupole_coupling_eQVzz/h_MHz": {"HSE06": 27.0, "DD-PBE0": 26.5, "r²SCAN": 24.9, "PBEsol": 23.1}, "η_in_HSE06": 0.45}, {"nucleus": "⁹¹Zr", "count": 1, "place_Å": "1.39 -2.80 -2.56", "from_the_nearest_atom_with_the_most_spin_Å": 4.37, "neighbours": "7 O at 2.07 to 2.22 Å", "spin_on_each_atom": {"HSE06": 0.001, "DD-PBE0": 0.001, "r²SCAN": 0.0, "PBEsol": 0.0}, "spin_in_its_sphere_in_HSE06": {"d": -0.001}, "isotropic_a_MHz": {"HSE06": -4.06, "DD-PBE0": -4.42, "r²SCAN": -3.86, "PBEsol": -3.7}, "axial_b_MHz": {"HSE06": -1.05, "DD-PBE0": -1.1, "r²SCAN": -1.12, "PBEsol": -1.06}, "principal_values_in_HSE06_MHz": [-6.15, -3.1, -2.93], "axis_of_b_in_HSE06": "0.69 -0.56 -0.47", "quadrupole_coupling_eQVzz/h_MHz": {"HSE06": -40.5, "DD-PBE0": -40.7, "r²SCAN": -40.0, "PBEsol": -39.4}, "η_in_HSE06": 0.67}, {"nucleus": "⁹¹Zr", "count": 1, "place_Å": "-1.12 2.02 -4.79", "from_the_nearest_atom_with_the_most_spin_Å": 2.62, "neighbours": "7 O at 2.04 to 2.62 Å", "spin_on_each_atom": {"HSE06": -0.004, "DD-PBE0": -0.004, "r²SCAN": -0.004, "PBEsol": -0.004}, "spin_in_its_sphere_in_HSE06": {"d": -0.002}, "isotropic_a_MHz": {"HSE06": 2.43, "DD-PBE0": 2.35, "r²SCAN": 2.5, "PBEsol": 2.63}, "axial_b_MHz": {"HSE06": -0.3, "DD-PBE0": -0.32, "r²SCAN": -0.26, "PBEsol": -0.27}, "principal_values_in_HSE06_MHz": [2.77, 2.71, 1.82], "axis_of_b_in_HSE06": "0.44 -0.32 0.84", "quadrupole_coupling_eQVzz/h_MHz": {"HSE06": -54.4, "DD-PBE0": -54.0, "r²SCAN": -52.7, "PBEsol": -50.0}, "η_in_HSE06": 0.64}], "agreement_between_methods": {"about": "Each is against HSE06. The overlap is 1 − Σ|s − s′|/Σ(|s| + |s′|) over all atoms, and is 1 where their spins are the same. The counts and the mean are over the shells above that have a principal value of 5 MHz or more in HSE06, and the mean is of the changes' sizes, in the principal value whose axis lies nearest to that of HSE06's largest. DD-PBE0 has nearly HSE06's share of exact exchange in this host, so their agreement is little test.", "DD-PBE0": {"overlap_of_the_atoms'_spins": 0.98, "shells_with_the_same_sign_of_a": "7 of 7", "same_strongest_shell": true, "mean_change_in_the_largest_principal_value_percent": 5}, "r²SCAN": {"overlap_of_the_atoms'_spins": 0.92, "shells_with_the_same_sign_of_a": "7 of 7", "same_strongest_shell": true, "mean_change_in_the_largest_principal_value_percent": 12}, "PBEsol": {"overlap_of_the_atoms'_spins": 0.79, "shells_with_the_same_sign_of_a": "7 of 7", "same_strongest_shell": true, "mean_change_in_the_largest_principal_value_percent": 20}}, "host_crystal": {"space_group": "P2_1/c", "primitive_cell_Å": ["5.1534 0.0000 -0.0098", "0.0000 5.2249 0.0000", "-0.8617 0.0000 5.2606"], "supercell_matrix": [[-1, -2, -1], [1, -2, 1], [-2, 1, 1]], "nearest_image_Å": 12.5}, "run_times": ["a rough start in PBEsol or PBEsol+U, an HSE06 relaxation, and the couplings in HSE06 and then in the three other methods, in VASP (143 atoms): 9,778 s on 16 vCPUs (Intel Xeon)."]}